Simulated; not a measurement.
{"formula": "Ca2NiSbO6", "space_group": "P-1", "property": "refractive index and optical absorption", "method": {"name": "r²SCAN+U by independent particles, moved to HSE06's gap, without excitons, local fields, phonons or spin–orbit coupling", "program": "dft", "known_error": "We have no test on magnets, and in our tests on 54 other crystals with direct gaps over 1.2 eV, it missed the refractive index measured below the gap by 3% on average."}, "notes": ["HSE06 can hold up moments and open a false gap in a compound that is really a metal, as many with one d electron or a mixed valence are.", "The onsets share the error of HSE06's gap. In our tests on 44 magnetic insulators of 3d metals, HSE06 missed the measured gap, mostly an edge of absorption, by 0.7 eV on average, and was usually too wide.", "The remaining notes are on the crystal's structure and ground state.", "In our tests on oxides, the gap in r²SCAN with a U missed measured ones by 0.5 eV on average, and was about as often too wide as too narrow.", "r²SCAN+U can choose the wrong magnetic order, or give one to a crystal that really has none.", "With a U, an order of the d orbitals can distort a crystal far more than it really does."], "caution": "Some of these results are doubtful; see the notes after them.", "values": {"refractive_index_at_long_wavelengths": 2.32, "electronic_permittivity": 5.4, "refractive_index_at_589_nm": 2.87, "refractive_index_at_589_nm_by_polarisation": {"at 38° from a": 2.55, "at 40° from b": 2.97, "at 18° from c": 3.06}, "birefringence_at_long_wavelengths": 0.329, "birefringence_at_589_nm": 0.503, "abbe_number": null, "onset_of_direct_absorption_at_1_per_μm_eV": 1.98, "onset_above_band_gap_eV": 0.27, "onset_of_direct_absorption_at_10_per_μm_eV": 2.31, "direct_absorption_at_589_nm_per_μm": 8.4, "efficiency_of_an_ideal_solar_cell_0.5_μm_thick_by_direct_absorption_percent": 20.0}, "structure": {"cell": {"a": 5.45, "b": 5.572, "c": 7.517, "alpha": 89.47, "beta": 89.76, "gamma": 86.6}, "sites": [["Ca", "2i", 0.0056, 0.5525, 0.2494], ["Ca", "2i", 0.4858, 0.0509, 0.2495], ["Ni", "1a", 0, 0, 0], ["Ni", "1h", 0.5, 0.5, 0.5], ["Sb", "1b", 0, 0, 0.5], ["Sb", "1e", 0.5, 0.5, 0], ["O", "2i", 0.0917, 0.0275, 0.7556], ["O", "2i", 0.1917, 0.28, 0.4539], ["O", "2i", 0.2156, 0.308, 0.0426], ["O", "2i", 0.2947, 0.8025, 0.0463], ["O", "2i", 0.3033, 0.7903, 0.45], ["O", "2i", 0.408, 0.5323, 0.7438]], "relaxed_in": "r²SCAN+U (U = 2.4 eV on Ni)", "starting_structure": "a calculated one from the Alexandria database"}, "ground_state": {"method": "r²SCAN+U", "program": "dft", "energy_above_hull_meV_per_atom": 44, "magnetic_order": "ferromagnetic", "kind_of_order_is_decided_in_this_method": false}, "notes_on_the_results": {"notes": ["Every transition is moved up by 1.10 eV, which makes the least direct gap 1.77 eV, as in HSE06. The band gap in HSE06 is 1.71 eV, and without phonons nothing is absorbed between the two.", "The transition across r²SCAN+U's least direct gap, at Γ, is forbidden or nearly so: its Kane energy 2|p|²/m is under 0.01 eV. No transition at that point up to 3.0 eV higher has a mean Kane energy of 1 eV.", "The polarisations' onsets lie close together: their spread, from where one reaches 1 per μm to where all do, is 0.02 eV.", "Up to 9 eV, the mean ε₂, smoothed by 0.1 eV, has peaks of 6.2 at 2.8 eV, 3.1 at 4.8 eV and 2.8 at 7.0 eV.", "Light of 589 nm lies above the direct gap, so the index there is the real part of a complex one, which we haven't tested and which can change fast with the wavelength. The mean index rises by 0.3275 from 656 to 486 nm, for an Abbe number of 5.7, which doesn't count, since the crystal absorbs at or near those wavelengths.", "Sunlight (AM1.5G) offers 22.2 mA/cm² above the band gap of 1.71 eV, of which a film 500 nm thick on a mirror, with no reflection at its front, absorbs 15.5 by direct transitions. With only the radiative loss of a perfect absorber with that gap, a film's efficiency would be 20.0%. That is as uncertain as the absorption near the edge.", "The shift exceeds the gap that it corrects, so the strength of the absorption near the edge is uncertain. Where that absorption is strong, the index is uncertain too, even at long wavelengths. In a magnet one shift for all transitions is crude, and those within an ion's own shell, which colour many such crystals, are missing. If p, d or f levels of Sb form a band edge, spin–orbit coupling mixes them, which can brighten a weak or forbidden transition, though not one that parity forbids.", "The remaining notes are on the crystal's structure and ground state.", "The crystal's relaxation began in space group P2_1/c with 20 atoms in the primitive cell, and didn't keep that symmetry.", "The magnetic order is undecided, since the lowest states are too close to rank with confidence.", "The gap depends on the order: in r²SCAN+U and on the same k-points, another state, with opposed spins and no net moment, has a gap that is 0.17 eV wider."]}, "run_times": {"this_property": ["HSE06 single point with band energies (20 atoms, 32 k-points, bands at 3 k-points, spin-polarised): 72 s on 16 vCPUs (AMD EPYC).", "r²SCAN+U single point with independent-particle optics (20 atoms, 168 k-points, 84-point k-mesh for the optics, 173 bands, k·p interpolation between the k-points, spin-polarised): 73 s on 16 vCPUs (AMD EPYC).", "r²SCAN+U single point with independent-particle optics (20 atoms, 168 k-points, 1 k-point for the optics, 56 empty bands, spin-polarised): 74 s on 16 vCPUs (AMD EPYC).", "Together these used 58 vCPU-minutes."]}}